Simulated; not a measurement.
{"series": "Core levels of the products of the adsorption of the compounds MCl5 on bare Mo(110)", "what_changes": "the central atom M", "about": "These values are gathered from the members' own records, and the series may have further members that aren't given here. A pair of members is compared in the methods that have both. The methods disagree on it if two put it in opposite orders, each by more than any stated margin, and it's otherwise too close to tell if one is within that margin. Signs are counted likewise. A percentage is null where the mean size is within the margin. Agreement between methods doesn't show that they're right.", "quantities": [{"quantity": "shift of the named atom's line from the free molecule's, in eV", "methods_and_checks": ["Plane-wave PAW DFT in VASP 6.6.1, as the difference of total energies with and without a core hole, corrected on a surface for the hole's periodic images. Each functional takes the same structure, which r²SCAN+rVV10 in our DFT code relaxed, mostly from a learned potential's proposal. Each element's binding energies are tied to one measured line, so the functionals' agreement on their size shows little, and it's their changes between members that test them. The runs have a frozen core, and on our test molecules r²SCAN's 2p shifts of Al, Si, P and S were on average 6 to 7% larger than all-electron PySCF's, by up to 0.6 eV, and some metals' were off by as large a share or more. A small shift whose initial- and final-state parts nearly cancel can be off by a larger one. A member with unlike atoms of an element gives the sort that its note names. Unless the quantity names an element, that atom can be of another element from one member to the next, as the one that binds comes first. Outside metals each face has its own zero, its vacuum level, so a change of binding energy between faces includes that of their potentials, and spectra wouldn't show it as it stands. Members can differ in their site and coverage, and their own records have the known errors."], "members": [{"member": "NbCl5", "note": "3d5/2 of Nb in Cl2Nb, bonded to 2 Cl, and to 4 Mo of the surface; counted from free NbCl5's Nb bonded to 5 Cl; its sort is unchecked against measurements", "r²SCAN": -6.67, "RPBE": -6.45, "PBEsol": -6.12}, {"member": "TaCl5", "note": "4f7/2 of Ta in Cl3Ta, bonded to 3 Cl, and to 4 Mo of the surface; counted from free TaCl5's Ta bonded to 5 Cl; its sort is unchecked against measurements", "r²SCAN": -5.61, "RPBE": -5.41, "PBEsol": -5.1}], "agreement": {"margin": 0.1, "all methods": {"on_each_member's_sign": {"agree": 2, "disagree": 0}, "on_each_pair's_order": {"agree": 1, "disagree": 0}}, "RPBE against r²SCAN": {"on_each_member's_sign": {"agree": 2, "disagree": 0}, "on_each_pair's_order": {"agree": 1, "disagree": 0}, "mean_difference": 0.21, "mean_absolute_difference_as_percent_of_the_mean_size": 3.4, "mean_absolute_difference_in_changes_between_members_as_percent_of_their_mean_size": 1.9}, "PBEsol against r²SCAN": {"on_each_member's_sign": {"agree": 2, "disagree": 0}, "on_each_pair's_order": {"agree": 1, "disagree": 0}, "mean_difference": 0.53, "mean_absolute_difference_as_percent_of_the_mean_size": 8.6, "mean_absolute_difference_in_changes_between_members_as_percent_of_their_mean_size": 3.8}}}, {"quantity": "Cl 2p3/2 binding energy from the Fermi level, in eV", "methods_and_checks": ["Plane-wave PAW DFT in VASP 6.6.1, as the difference of total energies with and without a core hole, corrected on a surface for the hole's periodic images. Each functional takes the same structure, which r²SCAN+rVV10 in our DFT code relaxed, mostly from a learned potential's proposal. Each element's binding energies are tied to one measured line, so the functionals' agreement on their size shows little, and it's their changes between members that test them. The runs have a frozen core, and on our test molecules r²SCAN's 2p shifts of Al, Si, P and S were on average 6 to 7% larger than all-electron PySCF's, by up to 0.6 eV, and some metals' were off by as large a share or more. A small shift whose initial- and final-state parts nearly cancel can be off by a larger one. A member with unlike atoms of an element gives the sort that its note names. Unless the quantity names an element, that atom can be of another element from one member to the next, as the one that binds comes first. Outside metals each face has its own zero, its vacuum level, so a change of binding energy between faces includes that of their potentials, and spectra wouldn't show it as it stands. Members can differ in their site and coverage, and their own records have the known errors."], "members": [{"member": "NbCl5", "note": "2p3/2 of Cl, bonded to 3 Mo of the surface; its sort is unchecked against measurements", "r²SCAN": 199.4, "RPBE": 199.42, "PBEsol": 199.46}, {"member": "MoCl5", "note": "2p3/2 of Cl, bonded to 3 Mo of the surface; its sort is unchecked against measurements", "r²SCAN": 199.36, "RPBE": 199.39, "PBEsol": 199.45}, {"member": "TaCl5", "note": "2p3/2 of Cl, bonded to 3 Mo of the surface; its sort is unchecked against measurements", "r²SCAN": 199.43, "RPBE": 199.46, "PBEsol": 199.51}, {"member": "WCl5", "note": "2p3/2 of Cl, bonded to 3 Mo of the surface; its sort is unchecked against measurements", "r²SCAN": 199.36, "RPBE": 199.4, "PBEsol": 199.45}], "agreement": {"margin": 0.1, "all methods": {"on_each_member's_sign": {"agree": 4, "disagree": 0}, "on_each_pair's_order": {"agree": 0, "disagree": 0, "too_close_to_tell": 6}}, "RPBE against r²SCAN": {"on_each_member's_sign": {"agree": 4, "disagree": 0}, "on_each_pair's_order": {"agree": 0, "disagree": 0, "too_close_to_tell": 6}, "mean_difference": 0.03, "mean_absolute_difference_as_percent_of_the_mean_size": 0.0, "mean_absolute_difference_in_changes_between_members_as_percent_of_their_mean_size": null}, "PBEsol against r²SCAN": {"on_each_member's_sign": {"agree": 4, "disagree": 0}, "on_each_pair's_order": {"agree": 0, "disagree": 0, "too_close_to_tell": 6}, "mean_difference": 0.08, "mean_absolute_difference_as_percent_of_the_mean_size": 0.0, "mean_absolute_difference_in_changes_between_members_as_percent_of_their_mean_size": null}}}, {"quantity": "shift from the substrate's own line, of a surface atom that the species has changed, in eV", "methods_and_checks": ["Plane-wave PAW DFT in VASP 6.6.1, as the difference of total energies with and without a core hole, corrected on a surface for the hole's periodic images. Each functional takes the same structure, which r²SCAN+rVV10 in our DFT code relaxed, mostly from a learned potential's proposal. Each element's binding energies are tied to one measured line, so the functionals' agreement on their size shows little, and it's their changes between members that test them. The runs have a frozen core, and on our test molecules r²SCAN's 2p shifts of Al, Si, P and S were on average 6 to 7% larger than all-electron PySCF's, by up to 0.6 eV, and some metals' were off by as large a share or more. A small shift whose initial- and final-state parts nearly cancel can be off by a larger one. A member with unlike atoms of an element gives the sort that its note names. Unless the quantity names an element, that atom can be of another element from one member to the next, as the one that binds comes first. Outside metals each face has its own zero, its vacuum level, so a change of binding energy between faces includes that of their potentials, and spectra wouldn't show it as it stands. Members can differ in their site and coverage, and their own records have the known errors."], "members": [{"member": "NbCl5", "note": "3d5/2 of surface Mo bonded to 10 Mo, and to Cl of the species; its sort is unchecked against measurements", "r²SCAN": -0.15, "RPBE": -0.17, "PBEsol": -0.16}, {"member": "MoCl5", "note": "3d5/2 of surface Mo bonded to 10 Mo, and to Mo of the species; its sort is unchecked against measurements", "r²SCAN": -0.39, "RPBE": -0.39, "PBEsol": -0.39}, {"member": "TaCl5", "note": "3d5/2 of surface Mo bonded to 10 Mo, and to Cl of the species; its sort is unchecked against measurements", "r²SCAN": -0.15, "RPBE": -0.17, "PBEsol": -0.16}, {"member": "WCl5", "note": "3d5/2 of surface Mo bonded to 10 Mo, and to W of the species; its sort is unchecked against measurements", "r²SCAN": -0.42, "RPBE": -0.42, "PBEsol": -0.43}], "agreement": {"margin": 0.1, "all methods": {"on_each_member's_sign": {"agree": 4, "disagree": 0}, "on_each_pair's_order": {"agree": 4, "disagree": 0, "too_close_to_tell": 2}}, "RPBE against r²SCAN": {"on_each_member's_sign": {"agree": 4, "disagree": 0}, "on_each_pair's_order": {"agree": 4, "disagree": 0, "too_close_to_tell": 2}, "mean_difference": -0.01, "mean_absolute_difference_as_percent_of_the_mean_size": 3.6, "mean_absolute_difference_in_changes_between_members_as_percent_of_their_mean_size": 7.6}, "PBEsol against r²SCAN": {"on_each_member's_sign": {"agree": 4, "disagree": 0}, "on_each_pair's_order": {"agree": 4, "disagree": 0, "too_close_to_tell": 2}, "mean_difference": -0.0075, "mean_absolute_difference_as_percent_of_the_mean_size": 2.7, "mean_absolute_difference_in_changes_between_members_as_percent_of_their_mean_size": 2.9}}}]}